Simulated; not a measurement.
{"series": "Crystals of M(C8H12)(C7H7O) (C8H12 is CC1=C(C)C(C)=C1C; C7H7O is CC([O-])=C1C=CC=C1)", "what_changes": "the metal M, or the crystal's form", "about": "These values are gathered from the members' own records, and the series may have further members that aren't given here. A pair of members is compared in the methods that have both. The methods disagree on it if two put it in opposite orders, each by more than any stated margin, and it's otherwise too close to tell if one is within that margin. Signs are counted likewise. A percentage is null where the mean size is within the margin. Agreement between methods doesn't show that they're right.", "quantities": [{"quantity": "the static energy of sublimation, in kJ/mol", "methods_and_checks": ["Plane-wave PAW DFT in VASP 6.6.1, at 520 eV, without spin–orbit coupling. rev-vdW-DF2 relaxed the crystal, with its cell and in its starting symmetry unless a mode at Γ proved clearly unstable, and the free molecule. r²SCAN-D4, r²SCAN+rVV10 and, in all but the dearest crystals, PBE0-D4 are single points on those structures. The compound is taken to stay this crystal and to evaporate whole: melting, other crystal forms, the loss of a ligand and decomposition weren't calculated, so a value doesn't show that it can be sublimed. In a check against measurements, rev-vdW-DF2 met our marks for enthalpies and temperatures, but missed our mark for changes between like compounds. They're mostly halides, carbonyls, cyclopentadienyls and β-diketonates, with no amide or alkoxide. Some vibrations, single points and gases' shapes were redone after its first scores. On 69 measured crystals the enthalpy's mean error was 13% in rev-vdW-DF2, 13% in r²SCAN-D4, 19% in r²SCAN+rVV10 and 11% in PBE0-D4, with biases of +8%, +3%, +17% and +3%. Part of that is the measurements', as two of one compound differ by 13% on average, in the 39 that have several. In rev-vdW-DF2 the change between 92 like pairs was off by 14 kJ/mol (81% of its mean size), with the right sign in 40 of the 53 changes of 10 kJ/mol or more. On 29, the kelvins at which a measured pressure is reached were off by 8%, 12%, 8% and 12%, in that order of methods, and the pressures by a mean 1.0, 1.6, 1.0 and 1.7 powers of ten. For the 16 metal-organics, hypothetical packings included, log10 of the calculated pressure over the measured one averaged +1.2, +1.9, +0.1 and +2.4, and 9 M(acac)3's entropies of sublimation were 12 to 20% too high, which r²SCAN+rVV10's high enthalpies offset. Hypothetical packings were off by 24% in 25 enthalpies and 15% in 6 temperatures, in rev-vdW-DF2. The worst temperature, ZrBr4's, was off by -44%."], "members": [{"member": "Co(C8H12)(C7H7O) in P-1, COD 4061164", "rev-vdW-DF2": 110.6, "r²SCAN-D4": 100.6, "r²SCAN+rVV10": 115.4, "PBE0-D4": 96.8}, {"member": "Rh(C8H12)(C7H7O) in P-1, hypothetical, packed as its analogue in COD 4061164", "rev-vdW-DF2": 110.4, "r²SCAN-D4": 103.7, "r²SCAN+rVV10": 116.7, "PBE0-D4": 100.7}], "agreement": {"margin": 2.0, "all methods": {"on_each_member's_sign": {"agree": 2, "disagree": 0}, "on_each_pair's_order": {"agree": 0, "disagree": 0, "too_close_to_tell": 1}}, "r²SCAN-D4 against rev-vdW-DF2": {"on_each_member's_sign": {"agree": 2, "disagree": 0}, "on_each_pair's_order": {"agree": 0, "disagree": 0, "too_close_to_tell": 1}, "mean_difference": -8.35, "mean_absolute_difference_as_percent_of_the_mean_size": 7.6, "mean_absolute_difference_in_changes_between_members_as_percent_of_their_mean_size": null}, "r²SCAN+rVV10 against rev-vdW-DF2": {"on_each_member's_sign": {"agree": 2, "disagree": 0}, "on_each_pair's_order": {"agree": 0, "disagree": 0, "too_close_to_tell": 1}, "mean_difference": 5.55, "mean_absolute_difference_as_percent_of_the_mean_size": 5.0, "mean_absolute_difference_in_changes_between_members_as_percent_of_their_mean_size": null}, "PBE0-D4 against rev-vdW-DF2": {"on_each_member's_sign": {"agree": 2, "disagree": 0}, "on_each_pair's_order": {"agree": 0, "disagree": 0, "too_close_to_tell": 1}, "mean_difference": -11.8, "mean_absolute_difference_as_percent_of_the_mean_size": 10.6, "mean_absolute_difference_in_changes_between_members_as_percent_of_their_mean_size": null}}}]}